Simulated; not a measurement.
{"material": "amorphous Hf₄₆Al₂₉Ta₂₅ oxide", "family": "amorphous high-κ oxides", "design": {"base": "Hf", "second": "Al", "second_percent": 29, "third": "Ta", "third_percent": 25, "fourth": null, "fourth_percent": 0, "nitrogen": 0}, "nominal_atomic_percent": {"Al": 9.73, "Hf": 15.44, "O": 66.44, "Ta": 8.39}, "method": "One cell of this glass, which learned potentials quenched from the melt and DFT then relaxed. One cell's values scatter about the glass's. Springs kept the hot anions from pairing. So fast a quench leaves more disorder than a real glass has, and the composition may really crystallise or unmix. VASP then calculated the cells in r²SCAN+rVV10 at one k-point, without spin. A learned potential proposes how the ions follow a strain or a field, and directions in which it slides are pinned. That can leave one cell's modulus a fifth too high. The moduli are Voigt's averages, an upper bound. Neighbours are counted within 1.32 times the cation's usual distance to its three nearest anions, and their means are over the cations. The mean bond length averages each kind of bond's median. The formation energy is from the elements' crystals and molecules, with no correction. The electrons' responses are plain r²SCAN's. The spectrum is of independent electrons on a finer mesh, with the empty bands raised by HSE06's shift. Tauc's line is fitted where α is 30,000 to 200,000 per cm, and no gap is given where it ends well below the cells' lowest transitions. The index is at 633 nm, from ε∞ in a finite field, with that spectrum's dispersion.", "check_against_measurements": {"summary": "Against measurements on dense films and bulk glasses of oxides and oxynitrides, this method's mean error, and its root-mean-square error in a change, were: density 1% low and 5% (45 cases); Young's modulus 18% low and 21% (29 cases); index 1% high and 3% (34 cases); dielectric constant κ 3% low and 37% (76 cases); Tauc gap 13% low and 23% (31 cases, and 1 with no value). Over amorphous materials of all sorts, they were 1% high and 2% for 50 bond lengths, and 1% high and 13% for 53 coordination numbers. No formation energy or thermal conductivity was compared.", "properties": {"density": {"bar": "met", "least_change_taken_as_resolved": "12%"}, "Young's modulus": {"bar": "missed, with an error in a change of 21% (23% among films), against a bar of 11% and 64% for predicting no change", "least_change_taken_as_resolved": "26%"}, "refractive index": {"bar": "missed, with an error in a change of 4.1% among films, against a bar of 3.5% and 19% for predicting no change", "least_change_taken_as_resolved": "7%"}, "dielectric constant κ": {"bar": "missed, with an error in a change of 37% (45% among films), against a bar of 15% and 90% for predicting no change", "least_change_taken_as_resolved": "57%"}, "Tauc gap": {"bar": "missed, with an error in a change of 23%, against a bar of 9% and 39% for predicting no change", "least_change_taken_as_resolved": "26%"}, "mean bond length": {"bar": "missed, with an error in a change of 2.7% among films, against a bar of 2% and 22% for predicting no change", "least_change_taken_as_resolved": "4%"}, "mean coordination number": {"bar": "missed, with an error in a change of 13% (15% among films), against a bar of 10% and 69% for predicting no change", "least_change_taken_as_resolved": "17%"}}}, "atoms_in_the_cell": {"Al": 10, "Hf": 15, "O": 65, "Ta": 8}, "density_g_per_cm3": 7.726, "youngs_modulus_gpa": 158.727, "mean_coordination": 5.879, "mean_bond_length_angstrom": 2.013, "formation_energy_ev_per_atom": -3.407, "static_dielectric_constant": 15.68, "refractive_index": 2.026, "tauc_gap_ev": 4.844, "bulk_modulus_gpa": 140.171, "shear_modulus_gpa": 60.524, "electronic_dielectric_constant": 3.982, "hse06_gap_between_levels_at_gamma_ev": 4.61, "failures": [], "structure_from_the_learned_potential": {"cubic_cell_side_angstrom": 10.565, "positions_angstrom": {"Al": [[9.412, 1.658, 5.235], [3.541, 4.56, 1.606], [4.172, 1.813, 0.29], [8.881, 5.694, 4.291], [7.861, 6.944, 1.657], [7.066, 0.425, 3.747], [9.404, 0.653, 7.75], [4.709, 1.998, 5.002], [7.278, 5.127, 9.786], [9.231, 8.619, 4.136]], "Hf": [[1.873, 8.754, 2.607], [9.009, 4.054, 7.197], [8.456, 9.634, 9.882], [8.596, 2.268, 10.542], [0.767, 3.495, 9.56], [10.263, 0.919, 2.321], [1.43, 0.28, 10.287], [10.563, 4.999, 1.717], [6.492, 9.424, 6.166], [6.151, 5.711, 6.836], [4.753, 7.029, 3.632], [3.075, 8.53, 5.854], [6.545, 2.098, 7.881], [3.27, 2.165, 8.046], [8.977, 7.467, 7.337]], "O": [[0.252, 5.019, 7.85], [8.541, 5.726, 5.993], [3.939, 8.697, 2.246], [7.747, 9.526, 4.58], [8.869, 0.329, 0.909], [10.295, 9.472, 3.024], [8.308, 5.678, 8.439], [2.066, 4.238, 2.564], [1.948, 4.542, 5.532], [7.08, 5.439, 0.946], [2.914, 2.084, 4.652], [2.836, 7.393, 4.108], [5.659, 2.891, 3.832], [6.948, 3.867, 6.882], [10.356, 0.423, 6.192], [10.549, 5.264, 3.816], [6.226, 7.652, 2.393], [3.276, 10.543, 6.35], [6.947, 7.581, 6.945], [4.972, 1.806, 9.265], [1.173, 5.162, 0.085], [3.734, 5.576, 0.178], [9.851, 7.905, 9.257], [5.843, 0.606, 5.011], [4.163, 0.05, 0.455], [7.29, 2.641, 1.442], [8.378, 9.483, 7.676], [9.78, 8.007, 5.665], [5.002, 8.491, 5.189], [7.592, 8.345, 0.612], [7.994, 0.975, 9.049], [1.577, 1.901, 7.112], [8.231, 1.671, 6.637], [8.604, 1.263, 3.722], [2.082, 6.808, 9.046], [8.633, 7.15, 3.311], [4.561, 8.204, 10.251], [4.793, 5.266, 2.61], [5.808, 5.837, 8.992], [1.224, 6.983, 1.807], [1.543, 0.207, 1.808], [7.247, 3.383, 9.363], [1.462, 8.845, 0.239], [9.86, 2.608, 8.448], [4.172, 8.437, 7.864], [5.553, 5.875, 5.036], [0.57, 1.6, 4.173], [4.759, 2.496, 6.727], [10.344, 3.11, 2.556], [10.392, 10.496, 9.112], [9.546, 6.556, 0.883], [9.554, 4.053, 0.109], [7.789, 4.646, 3.399], [3.969, 5.874, 7.344], [5.771, 0.054, 7.63], [1.695, 7.277, 6.589], [0.161, 1.864, 0.308], [2.521, 3.999, 8.414], [6.277, 10.542, 2.276], [6.324, 9.918, 10.032], [2.871, 0.138, 8.8], [9.969, 3.356, 5.487], [1.85, 9.635, 4.567], [4.543, 3.13, 1.316], [2.501, 2.204, 10.15]], "Ta": [[0.673, 7.171, 10.412], [6.365, 3.921, 2.452], [1.991, 5.523, 7.125], [1.028, 3.582, 4.095], [1.737, 0.77, 5.585], [4.623, 9.903, 9.045], [4.053, 6.633, 9.284], [5.632, 9.159, 1.264]]}}, "structure_relaxed_by_dft": {"cubic_cell_side_angstrom": 10.532, "positions_angstrom": {"Al": [[9.395, 1.654, 5.214], [3.518, 4.563, 1.592], [4.161, 1.806, 0.3], [8.854, 5.684, 4.284], [7.823, 6.921, 1.647], [7.04, 0.45, 3.741], [9.388, 0.662, 7.732], [4.694, 2.0, 4.986], [7.261, 5.1, 9.751], [9.201, 8.593, 4.109]], "Hf": [[1.855, 8.718, 2.603], [8.968, 4.023, 7.18], [8.426, 9.601, 9.846], [8.565, 2.246, 10.49], [0.762, 3.48, 9.524], [10.235, 0.934, 2.31], [1.434, 0.274, 10.27], [10.503, 4.977, 1.715], [6.498, 9.388, 6.149], [6.14, 5.685, 6.801], [4.725, 7.017, 3.625], [3.061, 8.494, 5.851], [6.519, 2.077, 7.832], [3.26, 2.173, 8.037], [8.959, 7.438, 7.311]], "O": [[0.247, 4.974, 7.839], [8.507, 5.702, 5.983], [3.925, 8.662, 2.246], [7.722, 9.5, 4.543], [8.845, 0.321, 0.899], [10.27, 9.438, 3.003], [8.279, 5.665, 8.409], [2.055, 4.219, 2.55], [1.954, 4.523, 5.523], [7.041, 5.419, 0.939], [2.913, 2.061, 4.627], [2.807, 7.357, 4.105], [5.651, 2.88, 3.818], [6.922, 3.835, 6.828], [10.331, 0.417, 6.172], [10.517, 5.248, 3.815], [6.216, 7.624, 2.396], [3.262, 10.493, 6.362], [6.926, 7.551, 6.923], [4.962, 1.776, 9.24], [1.169, 5.13, 0.092], [3.713, 5.604, 0.193], [9.824, 7.876, 9.226], [5.83, 0.616, 5.019], [4.132, 0.047, 0.458], [7.247, 2.632, 1.408], [8.351, 9.449, 7.636], [9.746, 7.972, 5.629], [4.986, 8.46, 5.18], [7.543, 8.31, 0.592], [7.961, 0.954, 9.008], [1.576, 1.909, 7.1], [8.205, 1.652, 6.604], [8.58, 1.273, 3.704], [2.071, 6.779, 9.008], [8.605, 7.125, 3.291], [4.57, 8.187, 10.225], [4.771, 5.256, 2.602], [5.786, 5.794, 8.957], [1.202, 6.937, 1.811], [1.551, 0.221, 1.819], [7.235, 3.366, 9.295], [1.467, 8.811, 0.268], [9.823, 2.559, 8.416], [4.136, 8.394, 7.853], [5.569, 5.857, 4.996], [0.562, 1.606, 4.17], [4.73, 2.503, 6.705], [10.292, 3.093, 2.539], [10.365, 10.451, 9.09], [9.497, 6.533, 0.871], [9.508, 4.043, 0.077], [7.802, 4.623, 3.368], [3.955, 5.876, 7.286], [5.751, 0.042, 7.6], [1.648, 7.262, 6.572], [0.167, 1.864, 0.314], [2.539, 4.012, 8.41], [6.249, 10.531, 2.279], [6.308, 9.923, 10.021], [2.855, 0.142, 8.787], [9.938, 3.351, 5.479], [1.854, 9.606, 4.544], [4.532, 3.144, 1.294], [2.496, 2.206, 10.124]], "Ta": [[0.677, 7.136, 10.387], [6.346, 3.924, 2.434], [1.982, 5.514, 7.115], [1.032, 3.579, 4.09], [1.734, 0.756, 5.573], [4.613, 9.884, 9.028], [4.054, 6.628, 9.24], [5.622, 9.129, 1.275]]}}, "run_times": ["melt and quench on the learned potential PET-MAD-S 1.6 (with VASP's single points, to correct its pressure), 6 runs (98 to 101 atoms): 3,065 to 8,413 s each on 4 vCPUs (AMD EPYC, Intel Xeon).", "r²SCAN+rVV10 relaxation in VASP, 6 runs (98 to 101 atoms): 312 to 864 s each on 16 vCPUs (AMD EPYC).", "r²SCAN response to a field in VASP, 4 runs (98 to 101 atoms): 1,242 to 1,952 s each on 16 vCPUs (AMD EPYC).", "r²SCAN+rVV10 force constants in VASP, 4 runs (98 to 101 atoms): 544 to 1,030 s each on 16 vCPUs (AMD EPYC).", "r²SCAN+rVV10 elastic constants in VASP, 5 runs (98 to 101 atoms): 541 to 1,016 s each on 16 vCPUs (AMD EPYC, Intel Xeon).", "HSE06 levels in VASP, 4 runs (98 to 101 atoms): 132 to 184 s each on 16 vCPUs (AMD EPYC, Intel Xeon).", "r²SCAN optical spectrum in VASP, 4 runs (98 to 101 atoms): 437 to 1,141 s each on 16 vCPUs (AMD EPYC).", "r²SCAN+rVV10 elastic constants in VASP, with no result: 880 s on 16 vCPUs (AMD EPYC)."]}